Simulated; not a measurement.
{"formula": "YPt2GaGe", "space_group": "P4/nmm", "property": "relaxed structure and formation energy", "method": {"name": "r²SCAN", "program": "our DFT code", "known_error": "On alloys and other crystals with few anions or none in our tests, it missed measured formation enthalpies by 0.05 eV per atom and volumes by 1.5% on average. Its competing phases and elements may have used any of our builds. Put on one zero, their energies agreed within 0.13 meV per atom in nine of ten, but about one magnetic run in fifty ended in another state."}, "notes": ["A learned potential took the relaxation's first steps, and DFT finished it. No distortion of lower symmetry was looked for, except any that an order of spins or orbitals brings, so the crystal may be unstable against one.", "The values with spin–orbit coupling rest on a further run, with no atom moved. All the others leave it out. In our tests on six compounds, our DFT code and VASP differed by 0.01 eV per atom on average in the coupling's effect on the formation energy.", "The hull is built from a list of measured and predicted phases of these elements, in the same method. Most of those were relaxed by a learned potential and then loosely by DFT, which in a few left the potential's cell as it was.", "In our tests the cohesive energies of 22 transition metals missed by 0.4 eV per atom on average, and a compound carries its elements' errors in proportion.", "The states at the Fermi level are averaged over about 0.1 eV.", "A label such as Pt1 counts that element's sites, in the structure's order.", "The formation energy is relative to hcp Y (ferromagnetic in r²SCAN, unlike the real metal; the moments lower that metal by about 40 meV per Y atom), fcc Pt, α-Ga and diamond Ge.", "Our list of phases has no other structure of this formula, so none was compared."], "caution": "Some of these results are doubtful; see the notes after them.", "values": {"formation_energy_eV_per_atom": -1.009, "energy_above_hull_meV_per_atom": 16, "cohesive_energy_eV_per_atom": 5.45, "band_gap_eV": 0.0, "states_at_fermi_level_per_eV_per_atom": 0.5, "unenhanced_sommerfeld_coefficient_mJ_per_K2_per_mol_of_atoms": 1.18, "density_g_per_cm3": 11.28, "volume_Å3_per_atom": 18.3, "magnetic_order": "none", "formation_energy_with_spin_orbit_eV_per_atom": -0.992, "band_gap_with_spin_orbit_eV": 0.0, "states_at_fermi_level_with_spin_orbit_per_eV_per_atom": 0.51, "dimensions_of_bonding": 3, "is_polar": false, "nearest_neighbours_Å": {"Pt–Ge": 2.39, "Pt–Ga": 2.53, "Y–Pt": 3.18}, "neighbours": {"Y": "8 Pt (4 at 3.18 and 4 at 3.37 Å), 4 Ge at 3.21 Å and 4 Ga at 3.32 Å", "Pt1": "4 Ge at 2.52 Å, 4 Pt at 2.96 Å and 4 Y at 3.37 Å", "Pt2": "1 Ge at 2.39 Å, 4 Ga at 2.53 Å and 4 Y at 3.18 Å", "Ga": "4 Pt at 2.53 Å, 4 Ga at 2.96 Å and 4 Y at 3.32 Å [distorted cuboctahedron]", "Ge": "5 Pt (1 at 2.39 and 4 at 2.52 Å) and 4 Y at 3.21 Å"}, "lowest_mixture_of_other_formulas": [{"formula": "YPtGe", "space_group": "Pmmn", "share_of_atoms": 0.6, "formation_energy_eV_per_atom": -1.237, "structure_is_by_analogy": true}, {"formula": "PtGa", "space_group": "P6_3/mmc", "share_of_atoms": 0.4, "formation_energy_eV_per_atom": -0.708, "structure_is_from": "Alexandria"}], "energy_above_that_mixture_meV_per_atom": 16}, "structure": {"origin_choice": 2, "cell": {"a": 4.186, "c": 10.444}, "sites": [["Y", "2c", 0.25, 0.25, 0.253], ["Pt", "2a", 0.75, 0.25, 0], ["Pt", "2c", 0.25, 0.25, 0.6364], ["Ga", "2b", 0.75, 0.25, 0.5], ["Ge", "2c", 0.25, 0.25, 0.8654]], "relaxed_in": "r²SCAN", "before_relaxation": {"source": "a calculated one from the Open Quantum Materials Database", "space_group": "P4/nmm", "origin_choice": 2, "cell": {"a": 4.22, "c": 10.485}, "sites": [["Y", "2c", 0.25, 0.25, 0.2507], ["Pt", "2a", 0.75, 0.25, 0], ["Pt", "2c", 0.25, 0.25, 0.6356], ["Ga", "2b", 0.75, 0.25, 0.5], ["Ge", "2c", 0.25, 0.25, 0.8656]]}}, "notes_on_the_results": {"notes": ["In a separate calculation of its elastic constants at 0 K, a strain lowered the structure's energy, so it came out mechanically unstable. These values are for it undistorted.", "No lower state came from starting with parallel or opposed spins. The first, coarse run had moments, which died in the relaxation."]}, "run_times": {"relaxation_and_ground_state": ["The learned potential PET-MAD, first guess at the structure, which DFT may not use (10 atoms): 11 s on 4 vCPUs (Intel Xeon).", "Our DFT code, r²SCAN single point, 9 runs (10 atoms): from 8 s (216 k-points, light settings) to 21 s (196 k-points, spin-polarised, light settings) on 4 vCPUs (AMD EPYC), summing to 2.0 min.", "Our DFT code, r²SCAN single point, 3 runs (20 atoms, spin-polarised, light settings): from 14 s (98 k-points) to 16 s (108 k-points) on 16 vCPUs (AMD EPYC), summing to 45 s.", "Our DFT code, r²SCAN relaxation, 2 runs (10 atoms, 196 k-points, spin-polarised, 7 steps): 15 to 18 s each on 16 vCPUs (AMD EPYC).", "Our DFT code, r²SCAN single point with band energies (10 atoms, 256 k-points, bands at 126 k-points): 12 s on 16 vCPUs (AMD EPYC).", "Our DFT code, r²SCAN single point with density of states (10 atoms, 147 k-points, 1,176-point k-mesh for the density of states): 16 s on 4 vCPUs (AMD EPYC).", "Our DFT code, r²SCAN+SOC single point with density of states (10 atoms, 147 k-points, 1,176-point k-mesh for the density of states): 31 s on 16 vCPUs (AMD EPYC).", "Together these used 42 vCPU-minutes."]}}